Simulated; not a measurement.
{"formula": "ScSbTe3", "space_group": "Pnma", "property": "Seebeck coefficient against doping and temperature", "of": {"carriers": "holes"}, "method": {"name": "Boltzmann equation at a constant relaxation time, on r²SCAN's bands with spin–orbit coupling and without rVV10", "program": "The DFT code and BoltzTraP2 26.3.1", "known_error": "In our tests on 18 doped crystals with gaps under 1 eV in r²SCAN, it missed 76 measured coefficients by 24 μV/K in the median, and nine in ten by under 100. Our checks add no k-points between the lines that a note describes, so a value can occasionally be off by several times what they show, above all where many bands cross near an edge, as in a supercell."}, "notes": ["Each mass is that of one parabolic band with as many holes and the same conductivity or Seebeck coefficient. Those are of the holes alone, and count the undoped crystal's own among them.", "The values without an axis are for grains of all orientations side by side.", "While one sign of carrier conducts, the coefficient depends on how the relaxation time changes with energy, and not on its length. The second set of values has scattering in proportion to the density of states, which in doped crystals missed measurements by more, nearly always falling short, and sometimes had the wrong sign.", "The highest power factor is sought among the dopings of 10¹⁷ to 10²¹ per cm³ that give the coefficient the carriers' own sign, and leave the Fermi level within 0.5 eV of the gap.", "Doping only moves the Fermi level in the static crystal's bands, which is crude at 10²¹ per cm³. Phonon drag and polarons are left out, and whether the crystal can be so doped or so heated isn't calculated.", "The remaining notes are on the crystal's structure and ground state.", "Without spin–orbit coupling, a narrow gap in r²SCAN+rVV10 of a compound of Sb, Te, Hg or Tl can be too wide as well as too narrow.", "With spin–orbit coupling a gap in r²SCAN+rVV10 is usually too narrow, so it needn't be nearer the real one than the gap without."], "caution": "Some of these results are doubtful; see the notes after them.", "values": {"net_doping_per_cm3": [1e+18, 1e+19, 1e+20, 1e+21], "seebeck_coefficient_microvolt_per_K": {"300 K": [506, 312, 147, 26], "600 K": [586, 414, 224, 62], "900 K": [71, 398, 268, 94]}, "seebeck_coefficient_with_scattering_by_density_of_states_microvolt_per_K": {"300 K": [430, 236, 75, 24], "600 K": [520, 349, 169, 48], "900 K": [38, 348, 224, 66]}, "seebeck_coefficient_by_axis_microvolt_per_K": {"a": {"300 K": [479, 284, 110, -13], "600 K": [547, 363, 170, 15], "900 K": [120, 360, 210, 50]}, "b": {"300 K": [525, 331, 167, 35], "600 K": [605, 437, 246, 72], "900 K": [72, 415, 287, 103]}, "c": {"300 K": [493, 299, 131, -27], "600 K": [555, 384, 191, -2], "900 K": [15, 351, 223, 34]}}, "conductivity_over_relaxation_time_1e18_per_ohm_m_s": {"300 K": [0.036, 0.35, 3.0, 18], "600 K": [0.027, 0.26, 2.5, 17], "900 K": [0.11, 0.25, 2.1, 17]}, "conductivity_over_relaxation_time_by_axis_1e18_per_ohm_m_s": {"a": {"300 K": [0.03, 0.29, 2.1, 4.1], "600 K": [0.016, 0.16, 1.3, 4.0], "900 K": [0.045, 0.11, 0.91, 3.9]}, "b": {"300 K": [0.059, 0.58, 5.3, 45], "600 K": [0.053, 0.51, 5.0, 44], "900 K": [0.24, 0.53, 4.7, 42]}, "c": {"300 K": [0.021, 0.2, 1.6, 5.0], "600 K": [0.013, 0.13, 1.1, 4.3], "900 K": [0.048, 0.1, 0.83, 3.9]}}, "undoped_seebeck_coefficient_microvolt_per_K": {"300 K": -85, "600 K": -88, "900 K": -36}, "undoped_seebeck_coefficient_with_scattering_by_density_of_states_microvolt_per_K": {"300 K": 57, "600 K": -108, "900 K": -58}, "undoped_seebeck_coefficient_by_axis_microvolt_per_K": {"a": {"300 K": 537, "600 K": 142, "900 K": 22}, "b": {"300 K": -250, "600 K": -133, "900 K": -36}, "c": {"300 K": -150, "600 K": -103, "900 K": -86}}, "undoped_conductivity_over_relaxation_time_1e18_per_ohm_m_s": {"300 K": 2.7e-06, "600 K": 0.0068, "900 K": 0.11}, "undoped_conductivity_over_relaxation_time_by_axis_1e18_per_ohm_m_s": {"a": {"300 K": 1.5e-06, "600 K": 0.003, "900 K": 0.043}, "b": {"300 K": 5e-06, "600 K": 0.014, "900 K": 0.24}, "c": {"300 K": 1.6e-06, "600 K": 0.0034, "900 K": 0.048}}, "undoped_carriers_of_each_sign_per_cm3": {"300 K": 35000000000000.0, "600 K": 1.1e+17, "900 K": 2.3e+18}, "fermi_level_below_the_valence_band_top_eV": {"300 K": [-0.09, -0.03, 0.05, 0.23], "600 K": [-0.24, -0.12, 0.01, 0.23], "900 K": [-0.34, -0.24, -0.05, 0.21]}, "conductivity_mass_in_electron_masses": {"300 K": [0.78, 0.79, 0.94, 1.6], "600 K": [1.1, 1.1, 1.1, 1.6], "900 K": [1.3, 1.3, 1.3, 1.7]}, "seebeck_mass_in_electron_masses": {"300 K": [1.1, 1.1, 1.3, 0.86], "600 K": [1.2, 1.3, 1.3, 1.1], "900 K": [1.2, 1.2, 1.2, 1.1]}, "highest_power_factor_over_relaxation_time_1e10_W_per_m_K2_s": {"300 K": 6.6, "600 K": 14, "900 K": 19}, "doping_at_that_power_factor_per_cm3": {"300 K": 1e+20, "600 K": 2e+20, "900 K": 3e+20}, "seebeck_coefficient_at_that_power_factor_microvolt_per_K": {"300 K": 130, "600 K": 166, "900 K": 172}, "gap_of_these_bands_eV": 0.71}, "structure": {"cell": {"a": 10.54, "b": 4.187, "c": 14.708}, "sites": [["Sc", "4c", 0.1518, 0.25, 0.0357], ["Sb", "4c", 0.047, 0.25, 0.6447], ["Te", "4c", 0.1666, 0.25, 0.4688], ["Te", "4c", 0.2885, 0.25, 0.2102], ["Te", "4c", 0.4944, 0.25, 0.6212]], "relaxed_in": "r²SCAN+rVV10", "starting_structure": "a calculated one from the Alexandria database"}, "ground_state": {"method": "r²SCAN+rVV10", "program": "dft", "energy_above_hull_meV_per_atom": 21, "magnetic_order": "none"}, "notes_on_the_results": {"notes": ["The undoped crystal's own electrons and holes change the coefficient by 10 μV/K or more up to 10¹⁸ per cm³ at 600 K and up to 10¹⁹ at 900 K, and the second set's often at heavier doping and lower temperature too. Those values hang on the gap, and on giving electrons and holes the same relaxation time. r²SCAN usually makes a gap too narrow. HSE06 gives these bands a gap of 0.95 eV.", "The bands have a gap of 0.71 eV, against a gap of 0.88 eV without spin–orbit coupling.", "The sums count the calculated bands' states within 1.2 eV of the band edges, with BoltzTraP2's limit on the Fermi function's argument (fd._FD_XMAX) set to 60. For the second set, our script finds the mean squared velocity at each energy in bins of 0.005 meV, on up to eight randomly shifted k-meshes.", "BoltzTraP2 interpolated the bands from 422 k-points that symmetry leaves distinct, and misses further points near the edges by about 1 meV. The crystal's lattice planes lie up to 14.7 Å apart, so each k-point near a band edge was put on a line of 16 across the zone, at right angles to those planes. As a check, the sums were repeated with lines of half as many, and with a Fourier series that is smoother from one line to the next, each time with other random shifts. That changes the given tables of Seebeck coefficients and conductivities by 4% or less, with a coefficient's size taken as at least 86 μV/K and at most 500.", "The undoped values hang on the gap, and the coefficient above all on the assumption that electrons and holes have the same relaxation time. At 300 K the two sets disagree even in its sign, so the bands alone don't settle it. At 300 K they hold only for a perfect crystal, since a real one's defects can outnumber so few carriers.", "The remaining notes are on the crystal's structure and ground state.", "The ground state's band edges weren't searched for again with spin–orbit coupling, so its gap with that may be too wide."]}, "run_times": {"this_property": ["r²SCAN single point, 2 runs (20 atoms): 11 s (16 k-points) and 35 s (60 k-points) on 4 vCPUs.", "r²SCAN single point with band energies, 2 runs (20 atoms, 48 k-points): 9 s (bands at 12 k-points) and 27 s (bands at 75 k-points) on 16 vCPUs (AMD EPYC).", "r²SCAN+SOC single point with band energies, 4 runs (20 atoms, 36 k-points): from 32 s (bands at 4 k-points) to 1.8 min (bands at 72 k-points) on 16 vCPUs (AMD EPYC), summing to 4.8 min.", "r²SCAN+SOC single point with band energies, 3 runs (20 atoms, 36 k-points): from 4.2 min to 5.8 min (both of those: bands at 100 k-points) on 16 vCPUs (Intel Xeon), summing to 14 min.", "BoltzTraP2, band interpolation and Boltzmann transport, 3 runs (20 atoms, 24 bands): from 17 s (234 irreducible k-points) to 23 s (422 irreducible k-points) on 4 vCPUs (AMD EPYC), summing to 60 s.", "Together these used 5.4 vCPU-hours."]}}